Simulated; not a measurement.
{"film": "amorphous In–Ga–Zn oxide (In:Ga:Zn = 1:4:1)", "defect": "one added H", "method": "Plane-wave PAW DFT in VASP 6.6.1, with the potentials In_d, Ga_d_GW, Zn, O and H, at 450 eV, in a periodic amorphous cell of about 72 metal atoms, made self-consistent at the one k-point (¼, ¼, ¼). Each run begins with a rough one in PBEsol, which in a charged cell gives a BRMIX warning, as it starts from neutral atoms. Every run is a single point at a structure that r²SCAN relaxed in our DFT code, in a cell that a learned potential had quenched. A defect's structure is a minimum from a search about one site. It needn't be the lowest there, nor its charge the stable one. The cell has one defect for about 100 O, and a uniform background cancels any charge. Its O are matched to the perfect film's by the least movement, which also names any vacant site, and a distance from the defect is from the nearest of that site and its H. r²SCAN and LAK are meta-GGAs, and HSE06 is a screened hybrid. A quadrupole coupling, as NMR sees it, is C_Q = eQV_zz/h, where V_zz is the largest principal value in size of the electric field gradient at the nucleus, with the atoms at rest and no spin. η is that tensor's asymmetry, from 0 to 1, and near 1 the sign of C_Q means little. Q is 2.85783 for ²H, −25.58 for ¹⁷O, 772 for ¹¹⁵In, 107 for ⁷¹Ga and 122 for ⁶⁷Zn, in mb (Pyykkö, Mol. Phys. 116, 1328, 2018), the last good to 8%. The cores are frozen, so their polarisation is left out. The atoms described are any H, any hydroxyl's O, the nearest metal to any H on metal and, where electrons are trapped, the nearby metal or pair of metals whose spheres gain most s electrons in r²SCAN. Beside an H, those must also match the metals that hold the electrons in our DFT code. If that leaves no O or no metal, the most changed one is added, which is that within 4 Å whose 1s level the defect moves most, up or down. In, Ga and Zn count as bonded to O within 2.65, 2.35 and 2.5 Å, and to H within 2.45, 2.2 and 2.25, and H to O within 1.3.", "film's_making": "The film is modelled by 8 cubic, periodic and stoichiometric cells of 174 atoms, with no surface and no hydrogen of their own. A learned potential cooled each from a melt, at 10 K/ps from 1,900 to 700 K, at no pressure. r²SCAN relaxed the cells to zero pressure, though a cube keeps a shear stress of about 1 GPa, and aged them: it put a vacancy (neutral, and +2) or a proton at each O, or a hydride beside each metal atom, relaxed, undid that and relaxed again, and kept any form that was over 0.04 eV lower with no O–O or metal–metal bond. A wider search can still find lower ones. A sputtered or ALD film isn't made so, and its structure may differ.", "known_errors": "Against PySCF's r²SCAN with all electrons in 11 small molecules, the gradients at In, Ga and Zn were on average 10 to 12% too small with the usual potentials, and 2 to 4% with semicore ones, which free the next s and p shells. With either they were about 4% too small at O, and 3% too large at H. In four cells of amorphous InGaZnO₄, semicore potentials raised In's by 10%, Ga's by 9% and Zn's by 4%. No value here is corrected for that. In five defects' cells with the usual potentials, a cutoff of 600 eV or four k-points moved an element's in r²SCAN by under 1% on average. No larger cell was tried, and no second code has repeated a film.", "lab_check": "Against seven measured couplings of Zn, Ga and O in crystalline oxides and hydroxides, r²SCAN's median miss was 20%, which misses our bar of 15%, LAK's 20% and HSE06's 18%. r²SCAN's were 20 to 26% too small at three Ga, 43% at the one Zn, and up to 17% too large at three O. With semicore potentials, which we tried afterwards, its median miss was 18%. We found none at In or H, or in a film.", "series": "Quadrupole couplings: added H atoms in amorphous In–Ga–Zn oxide (In:Ga:Zn = 1:4:1)", "cell": {"name": "cell 2, site 112", "atoms_with_no_defect": "In12 Ga48 Zn12 O102", "side_Å": 12.82, "film's_density_g/cm³": 5.53}, "charge": "+1", "hydrogen_is": "a hydroxyl", "atoms_within_4_Å_of_the_defect_or_described_below,_by_their_numbers_in_this_cell,_xyz_in_Å": "H 174: 0.00 0.00 0.00; O 94: 0.22 -0.94 0.09; O 107: -0.34 1.69 1.25; O 159: -1.94 0.72 -0.88; Ga 25: -0.96 -1.73 -1.11; Zn 61: 2.09 -0.97 0.85; Ga 17: -0.42 0.28 2.41; Ga 42: -1.16 2.24 -0.29; O 111: -0.46 -0.51 -2.58; O 173: 0.44 2.37 -1.40; Zn 68: 1.58 0.78 -2.20; O 93: 1.41 0.03 2.44; O 129: 2.68 -0.41 -1.07; O 77: -1.36 -1.29 2.45; O 110: -2.68 -1.70 -0.57; Ga 59: -2.10 0.58 -2.82; O 126: -0.16 -3.58 0.57; Ga 50: -3.66 -0.04 -0.50; O 161: 2.91 2.21 0.78; Ga 39: 1.90 3.28 -0.35; Ga 51: -0.90 -3.02 2.16; Ga 45: 2.61 1.45 2.45; O 85: -3.64 0.61 1.45; Ga 16: 3.84 0.99 -0.37; O 124: -0.79 -3.39 -1.97", "nuclei": [{"nucleus": "²H of atom 174", "is": "a hydroxyl's H", "neighbours_(and_how_many_O_each_metal_has)": "nearest O at 0.969 and 2.13 Å; its O has Ga at 1.86 Å (4 O), Zn at 2.02 Å (5 O)", "C_Q_MHz": {"r²SCAN": 0.286, "LAK": 0.286, "HSE06": 0.287}, "η": {"r²SCAN": 0.06, "LAK": 0.07, "HSE06": 0.06}}, {"nucleus": "¹⁷O of atom 94", "is": "a hydroxyl's O", "neighbours_(and_how_many_O_each_metal_has)": "Ga at 1.86 Å (4 O), Zn at 2.02 Å (5 O); H at 0.969 Å", "from_the_defect_Å": 0.97, "in_the_perfect_film": "Ga at 1.80 Å (4 O), Ga at 1.94 Å (4 O), Zn at 1.97 Å (5 O)", "moved_from_there_Å": 0.14, "in_the_perfect_film_in_r²SCAN": {"C_Q_MHz": 5.16, "η": 0.83}, "C_Q_MHz": {"r²SCAN": 7.33, "LAK": 7.24, "HSE06": 7.43}, "η": {"r²SCAN": 0.78, "LAK": 0.88, "HSE06": 0.76}}, {"nucleus": "⁷¹Ga of atom 17", "is": "the most changed metal within 4 Å", "neighbours": "O at 1.83, 1.83, 1.85 and 1.91 Å; nearest metal In at 3.00 Å", "from_the_defect_Å": 2.47, "in_the_perfect_film": "O at 1.81, 1.82, 1.88 and 1.94 Å; nearest metal Zn at 2.85 Å", "moved_from_there_Å": 0.65, "in_the_perfect_film_in_r²SCAN": {"C_Q_MHz": -27.5, "η": 0.52}, "C_Q_MHz": {"r²SCAN": 26.6, "LAK": 26.6, "HSE06": 27.4}, "η": {"r²SCAN": 0.59, "LAK": 0.59, "HSE06": 0.6}}], "other_atoms_within_4_Å": {"columns": "the atom (and its neighbours), its distance from the defect in Å, C_Q in MHz in the perfect film in r²SCAN, the same here in r²SCAN, LAK and HSE06, and η here in r²SCAN", "rows": ["O 107 (Ga2Zn) 2.13 4.83 4.64 4.32 4.83 0.80", "O 159 (Ga3) 2.25 4.11 3.91 3.72 4.02 0.81", "Ga 25 (4 O) 2.27 -25.4 24.6 24.8 25.2 0.42", "Zn 61 (5 O) 2.45 14.6 9.1 9.2 9.0 0.27", "Ga 42 (4 O) 2.54 14.7 16.1 16.2 16.7 0.42", "O 111 (Ga3Zn) 2.67 1.32 2.10 1.99 2.20 0.19", "O 173 (Ga3Zn) 2.79 2.64 2.65 2.53 2.76 0.54", "Zn 68 (5 O) 2.82 11.8 -16.9 -17.2 -17.6 0.68", "O 93 (Ga2Zn) 2.82 -3.67 4.47 4.31 4.56 0.76", "O 129 (Ga2Zn2) 2.92 -2.92 -2.87 -2.77 -2.99 0.74", "O 77 (InGa2) 3.08 5.30 5.19 4.82 5.41 0.73", "O 110 (InGa2) 3.22 4.66 4.60 4.20 4.84 0.92", "Ga 59 (5 O) 3.56 -16.7 -13.9 -14.1 -14.4 0.77", "O 126 (Ga3) 3.63 5.17 4.38 4.15 4.52 0.83", "Ga 50 (6 O) 3.69 10.6 11.4 11.5 11.6 0.72", "O 161 (Ga3) 3.74 4.35 4.07 3.74 4.30 0.46", "Ga 39 (5 O) 3.81 11.0 9.1 9.1 9.5 0.84", "Ga 51 (4 O) 3.82 14.8 13.4 13.5 14.0 0.20", "Ga 45 (5 O, was 4 O) 3.86 13.3 10.5 10.6 10.8 0.63", "O 85 (Ga3) 3.97 -4.11 -4.02 -3.83 -4.12 0.89", "Ga 16 (5 O) 3.99 15.0 -16.9 -17.0 -17.6 0.74", "O 124 (Ga4) 3.99 -2.89 -2.90 -2.81 -2.98 0.13"]}, "run_times": ["r²SCAN ground state, with core levels and field gradients, in VASP, 2 runs (174 to 175 atoms): 726 to 734 s each on 16 vCPUs (AMD EPYC).", "LAK ground state, with core levels and field gradients, in VASP (175 atoms): 854 s on 16 vCPUs (Intel Xeon).", "HSE06 ground state, with core levels and field gradients, in VASP (175 atoms): 3,757 s on 16 vCPUs (AMD EPYC)."]}